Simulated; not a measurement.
{"material": "amorphous SiO₂/largely crystalline HfO₂ with an oxide layer of 50% Nb and 50% Y", "family": "dipole layers between amorphous silica and largely crystalline hafnia", "design": {"dopant": "Nb", "codopant": "Y", "share": 50}, "added_cations_1e14_per_cm2": {"Nb": 3.63, "Y": 3.63}, "method": "Learned potentials made this structure. NEP89 quenched the two films, and PET-MAD relaxed them, and then, with every mass set to 25 u, melted the middle of the stack at 5000 K, held it at 3200 K for 4.5 ps, cooled it to 1400 K in 9 ps and then to 100 K, and relaxed it. r²SCAN at 500 eV (PAW, Γ point, dipole correction) then relaxed it for up to 12 steps, towards 0.12 eV/Å. Atoms tagged 0 stayed where the potentials put them, and those tagged 2 moved as one body. The undoped stacks' and crystalline oxides' values were calculated beforehand in the DFT code, with the same PAW files. A threshold shift is the vacuum step of a blank, which is the same stack with a layer of HfO₂, less this stack's.", "check_against_measurements": "This method missed its check: for six elements, differences between mean shifts were 0.32 V off, where 0.25 was allowed and predicting no change gives 0.44. That supports a large change's direction, and not its size. The other quantities are unchecked. No measured shift was compared for Nb. Measured with Y alone, in other stacks: −0.14 V for 0.1 nm of its oxide, and −0.22 V for 0.7 nm (Zheng et al., IEEE Transactions on Electron Devices, 2022).", "limits": "There is no silicon channel, gate metal or fixed charge, and the layer was put at the interface by hand. The potentials have no explicit long-range electrostatics. PET-MAD's energies favour large dipoles more than r²SCAN's do, so it probably exaggerates differences between layers. The slab's free faces can set its gap. The melt's height is fixed by an assumed volume for each oxide, which the added thickness mostly repeats.", "note": "This is one small glass. Its step scatters from glass to glass by 0.6 to 1.2 V, depending on the layer, so only the mean of many is a prediction. A state's shares are as the DFT code divides it among the atoms, and another division would give other shares.", "zero_of_the_shifts": "The blank only adds HfO₂ to HfO₂, which should shift nothing, yet its vacuum step lies 0.26 ± 0.05 V from that of the stack with no layer, for an unknown cause. So the zero of these shifts is unsure by about that much, and those from the blank were mostly more negative than the measured ones. This layer's mean shift is negative from the blank and positive from the stack with no layer, so the calculation doesn't show which way it moves a threshold.", "threshold_shift_of_all_cells_V": {"mean": -0.158, "standard_error": 0.061, "cells": 126, "mean_from_the_stack_with_no_layer": 0.104}, "r2SCAN": {"vacuum_step_hafnia_less_silica_eV": -1.429, "slab_gap_eV": 3.326, "highest_filled_state_shares": {"O": 0.94, "Si": 0.02, "Hf": 0.03, "Nb": 0.0, "Y": 0.0}, "lowest_empty_state_shares": {"O": 0.33, "Si": 0.01, "Hf": 0.03, "Nb": 0.61, "Y": 0.02}, "threshold_shift_V": -0.155, "largest_force_left_eV_per_angstrom": 0.119, "dopants": {"Nb": {"effective_coordination_number": 4.52, "oxygen_bond_angstrom": 1.926, "share_of_its_oxygens_on_Si": 0.37, "share_of_its_oxygens_on_Hf": 0.58}, "Y": {"effective_coordination_number": 5.32, "oxygen_bond_angstrom": 2.269, "share_of_its_oxygens_on_Si": 0.48, "share_of_its_oxygens_on_Hf": 0.48}}, "Si_O_Si_bridges": 40, "oxygens_on_one_Si": 17, "O_O_bonds": 0}, "structure_from_the_learned_potentials": {"cell_angstrom": [10.5, 10.5, 29.0], "elements": "O O Si O O O O Si O O O Si O O O Si O Si Si O O O O O O O Si O Si Si O O O Si O O Si O Si O Si O O O O Si O O Si O Si O O O O Si O O Si O O Si Si O O Si Si O Si Si O O O Hf O Hf O Hf Hf Hf Hf Hf O O O O O Hf O O O O O O O Hf O Hf O Hf O Hf O O Hf O Hf O Hf O O O Hf O O O O Hf O O O O O Hf O Hf Hf O O O Hf O Hf O O O O Hf O Hf O O O O O O O O O O Nb O O O Nb O O Nb Y Nb O O O Y Y O O Y", "tags": "011101100111100111110100110110010101000001100110000011000111101100001101111222121222221211121211222122211122121111222122121211211211111122222121111111111111111111111111", "positions_angstrom": [[8.967, 6.445, 8.152], [7.633, 9.76, 16.192], [2.026, 5.745, 13.011], [5.042, 6.677, 9.763], [9.405, 0.626, 8.039], [5.781, 7.049, 11.973], [9.38, 4.823, 10.337], [9.169, 3.607, 6.284], [5.308, 5.463, 5.325], [3.525, 5.778, 12.222], [8.353, 6.122, 12.323], [7.352, 7.252, 11.734], [2.71, 7.057, 10.359], [7.286, 8.563, 7.916], [1.901, 3.538, 7.565], [1.469, 1.781, 10.892], [8.404, 0.171, 10.65], [2.032, 4.316, 8.96], [9.609, 10.488, 9.527], [2.665, 9.574, 9.607], [4.008, 9.13, 7.405], [3.611, 4.68, 9.101], [6.119, 5.39, 7.757], [0.86, 5.498, 8.826], [4.067, 3.537, 15.848], [5.764, 6.953, 14.563], [3.455, 10.267, 8.401], [9.191, 3.869, 12.945], [2.349, 8.551, 10.808], [6.698, 5.622, 6.206], [3.082, 10.198, 5.243], [0.427, 0.783, 10.136], [2.336, 0.606, 7.577], [4.809, 2.107, 15.578], [7.866, 4.524, 5.858], [1.649, 3.239, 10.159], [9.377, 0.523, 6.412], [7.292, 7.122, 5.85], [1.704, 3.716, 5.963], [3.676, 7.601, 5.11], [1.979, 0.696, 5.982], [0.974, 8.773, 11.563], [7.944, 8.544, 12.611], [3.804, 6.419, 7.289], [4.608, 0.813, 8.923], [2.657, 7.386, 15.487], [4.545, 1.74, 13.997], [8.884, 2.026, 5.959], [8.414, 7.812, 8.827], [9.402, 3.874, 7.869], [4.685, 5.792, 8.481], [0.396, 0.261, 5.834], [2.315, 4.393, 13.831], [1.896, 7.093, 13.967], [2.661, 4.949, 5.4], [9.754, 5.168, 8.774], [0.123, 4.007, 5.601], [0.556, 5.71, 12.259], [3.856, 0.017, 17.613], [3.715, 8.56, 11.856], [7.686, 7.453, 10.196], [7.172, 8.71, 6.282], [9.546, 5.08, 11.935], [5.02, 2.788, 10.921], [8.358, 9.813, 5.913], [4.127, 9.036, 5.789], [3.829, 6.07, 5.707], [2.122, 2.226, 5.406], [4.25, 6.994, 11.203], [4.588, 1.32, 10.506], [5.762, 9.239, 5.616], [9.629, 8.869, 9.189], [8.863, 4.585, 17.978], [9.123, 6.004, 16.386], [5.849, 4.801, 17.794], [3.909, 9.458, 22.356], [0.407, 5.577, 23.836], [2.156, 1.621, 23.459], [2.144, 0.496, 19.82], [7.404, 4.214, 22.366], [5.518, 5.603, 19.702], [2.157, 6.874, 23.464], [9.147, 5.624, 21.884], [7.409, 8.022, 23.89], [9.145, 0.373, 21.872], [0.407, 8.019, 23.886], [2.099, 4.378, 17.823], [0.406, 4.211, 22.361], [7.394, 9.974, 20.069], [0.496, 9.657, 20.135], [8.678, 1.667, 18.058], [5.66, 8.343, 22.075], [7.727, 4.682, 15.687], [2.156, 5.623, 21.88], [9.057, 2.014, 15.212], [9.428, 0.561, 19.735], [7.404, 2.769, 23.888], [7.406, 9.46, 22.356], [9.153, 3.097, 22.072], [9.044, 5.6, 19.707], [9.156, 8.344, 22.072], [0.406, 9.459, 22.357], [7.401, 0.327, 23.83], [1.306, 7.134, 19.385], [7.209, 8.231, 14.801], [0.338, 4.704, 20.226], [9.152, 1.623, 23.458], [5.655, 3.097, 22.074], [7.769, 3.284, 14.198], [5.658, 5.626, 21.882], [0.54, 1.67, 19.683], [5.94, 4.233, 13.981], [0.698, 8.432, 18.164], [6.362, 2.331, 16.12], [3.908, 0.324, 23.829], [2.158, 3.094, 22.069], [0.407, 2.767, 23.881], [7.219, 3.306, 17.995], [5.654, 0.374, 21.87], [3.907, 8.018, 23.886], [7.477, 4.305, 20.127], [2.157, 8.344, 22.072], [7.226, 6.845, 19.663], [5.658, 6.873, 23.468], [3.854, 9.87, 20.376], [5.602, 5.401, 15.722], [5.655, 1.62, 23.459], [9.475, 7.116, 18.107], [3.948, 4.308, 20.297], [0.399, 0.326, 23.829], [5.554, 0.424, 19.799], [0.076, 10.483, 15.932], [2.294, 5.416, 19.629], [9.121, 7.465, 14.879], [3.616, 8.644, 15.323], [9.544, 0.098, 13.426], [7.404, 5.577, 23.846], [9.156, 6.874, 23.468], [3.904, 2.766, 23.888], [3.907, 4.21, 22.363], [2.154, 0.371, 21.876], [1.382, 7.689, 16.449], [3.907, 5.576, 23.838], [3.966, 6.612, 19.224], [5.262, 9.772, 18.061], [7.154, 7.047, 16.605], [3.012, 1.187, 11.119], [4.067, 0.741, 16.174], [7.303, 1.747, 12.928], [1.361, 2.449, 15.408], [7.258, 0.084, 12.247], [6.253, 9.84, 13.819], [3.425, 5.979, 15.844], [3.746, 1.259, 18.724], [8.954, 0.565, 16.478], [0.374, 5.1, 15.786], [9.428, 9.744, 18.164], [1.989, 4.164, 15.991], [7.432, 8.47, 18.268], [0.489, 1.181, 14.103], [1.688, 10.314, 13.881], [6.306, 2.109, 19.218], [0.959, 2.033, 12.43], [0.006, 8.593, 13.424], [4.019, 9.993, 13.72], [2.377, 9.841, 17.996], [5.556, 0.249, 11.357], [4.274, 3.589, 12.771]]}, "structure_after_r2SCAN": {"cell_angstrom": [10.5, 10.5, 29.0], "elements": "O O Si O O O O Si O O O Si O O O Si O Si Si O O O O O O O Si O Si Si O O O Si O O Si O Si O Si O O O O Si O O Si O Si O O O O Si O O Si O O Si Si O O Si Si O Si Si O O O Hf O Hf O Hf Hf Hf Hf Hf O O O O O Hf O O O O O O O Hf O Hf O Hf O Hf O O Hf O Hf O Hf O O O Hf O O O O Hf O O O O O Hf O Hf Hf O O O Hf O Hf O O O O Hf O Hf O O O O O O O O O O Nb O O O Nb O O Nb Y Nb O O O Y Y O O Y", "tags": "011101100111100111110100110110010101000001100110000011000111101100001101111222121222221211121211222122211122121111222122121211211211111122222121111111111111111111111111", "positions_angstrom": [[8.967, 6.445, 8.152], [7.684, 9.756, 16.052], [2.043, 5.747, 12.898], [5.032, 6.739, 9.712], [9.405, 0.626, 8.039], [5.766, 7.082, 11.92], [9.369, 4.814, 10.32], [9.169, 3.607, 6.284], [5.308, 5.463, 5.325], [3.538, 5.786, 12.114], [8.314, 6.082, 12.301], [7.341, 7.234, 11.704], [2.687, 7.075, 10.302], [7.286, 8.563, 7.916], [1.901, 3.538, 7.565], [1.494, 1.789, 10.839], [8.426, 0.171, 10.611], [2.035, 4.332, 8.948], [9.64, 10.476, 9.507], [2.65, 9.604, 9.604], [4.008, 9.13, 7.405], [3.618, 4.686, 9.108], [6.119, 5.39, 7.757], [0.86, 5.498, 8.826], [4.117, 3.53, 15.726], [5.795, 6.966, 14.443], [3.455, 10.267, 8.401], [9.25, 3.862, 12.905], [2.317, 8.556, 10.771], [6.698, 5.622, 6.206], [3.082, 10.198, 5.243], [0.461, 0.776, 10.096], [2.336, 0.606, 7.577], [4.877, 2.127, 15.397], [7.866, 4.524, 5.858], [1.659, 3.256, 10.139], [9.377, 0.523, 6.412], [7.292, 7.122, 5.85], [1.704, 3.716, 5.963], [3.676, 7.601, 5.11], [1.979, 0.696, 5.982], [0.936, 8.772, 11.507], [7.948, 8.529, 12.549], [3.804, 6.419, 7.289], [4.608, 0.813, 8.923], [2.736, 7.408, 15.329], [4.589, 1.795, 13.816], [8.884, 2.026, 5.959], [8.414, 7.812, 8.827], [9.402, 3.874, 7.869], [4.685, 5.792, 8.481], [0.396, 0.261, 5.834], [2.356, 4.388, 13.7], [1.977, 7.111, 13.825], [2.661, 4.949, 5.4], [9.754, 5.168, 8.774], [0.123, 4.007, 5.601], [0.553, 5.733, 12.198], [3.96, -0.017, 17.382], [3.693, 8.572, 11.804], [7.68, 7.429, 10.174], [7.172, 8.71, 6.282], [9.548, 5.086, 11.906], [5.107, 2.79, 10.821], [8.358, 9.813, 5.913], [4.127, 9.036, 5.789], [3.829, 6.07, 5.707], [2.122, 2.226, 5.406], [4.239, 7.037, 11.145], [4.621, 1.325, 10.482], [5.762, 9.239, 5.616], [9.641, 8.858, 9.173], [9.015, 4.595, 17.798], [9.2, 6.002, 16.21], [5.937, 4.804, 17.62], [4.023, 9.522, 22.121], [0.521, 5.64, 23.601], [2.27, 1.685, 23.225], [2.252, 0.551, 19.579], [7.518, 4.278, 22.131], [5.617, 5.652, 19.486], [2.271, 6.937, 23.229], [9.261, 5.688, 21.65], [7.523, 8.085, 23.656], [9.259, 0.437, 21.638], [0.521, 8.083, 23.652], [2.174, 4.417, 17.654], [0.52, 4.274, 22.127], [7.495, 10.012, 19.862], [0.612, 9.712, 19.905], [8.738, 1.678, 17.874], [5.774, 8.407, 21.84], [7.778, 4.664, 15.595], [2.27, 5.687, 21.646], [9.144, 2.042, 15.095], [9.535, 0.609, 19.524], [7.518, 2.832, 23.654], [7.52, 9.523, 22.122], [9.267, 3.161, 21.838], [9.171, 5.648, 19.488], [9.27, 8.407, 21.837], [0.519, 9.522, 22.123], [7.515, 0.39, 23.596], [1.41, 7.191, 19.153], [7.24, 8.235, 14.684], [0.461, 4.758, 20.014], [9.266, 1.687, 23.224], [5.769, 3.161, 21.84], [7.79, 3.277, 14.112], [5.772, 5.689, 21.648], [0.643, 1.711, 19.433], [5.986, 4.262, 13.862], [0.774, 8.488, 17.952], [6.442, 2.327, 15.901], [4.022, 0.388, 23.594], [2.272, 3.158, 21.835], [0.521, 2.831, 23.647], [7.345, 3.361, 17.833], [5.768, 0.438, 21.636], [4.021, 8.082, 23.652], [7.598, 4.328, 19.893], [2.271, 8.408, 21.837], [7.343, 6.867, 19.489], [5.772, 6.936, 23.234], [3.958, 9.927, 20.142], [5.647, 5.418, 15.59], [5.768, 1.683, 23.224], [9.563, 7.143, 17.913], [4.057, 4.37, 20.07], [0.512, 0.39, 23.594], [5.664, 0.456, 19.562], [0.14, 10.466, 15.807], [2.406, 5.484, 19.415], [9.169, 7.476, 14.755], [3.7, 8.666, 15.201], [9.541, 0.102, 13.386], [7.517, 5.641, 23.612], [9.269, 6.938, 23.233], [4.017, 2.83, 23.654], [4.021, 4.274, 22.128], [2.268, 0.435, 21.642], [1.425, 7.737, 16.232], [4.02, 5.64, 23.603], [4.086, 6.667, 18.972], [5.37, 9.763, 17.84], [7.212, 7.038, 16.462], [3.047, 1.236, 11.104], [4.175, 0.718, 15.944], [7.329, 1.772, 12.814], [1.399, 2.447, 15.321], [7.288, 0.089, 12.192], [6.286, 9.864, 13.75], [3.471, 5.99, 15.7], [3.856, 1.263, 18.455], [9.008, 0.556, 16.311], [0.455, 5.134, 15.609], [9.498, 9.771, 17.981], [2.049, 4.166, 15.834], [7.523, 8.479, 18.095], [0.513, 1.224, 14.008], [1.729, 10.364, 13.776], [6.384, 2.154, 19.018], [0.941, 2.059, 12.352], [0.092, 8.632, 13.428], [4.047, 10.056, 13.6], [2.472, 9.848, 17.775], [5.561, 0.235, 11.328], [4.342, 3.643, 12.616]]}, "run_times": ["melt and quench of 2 cells with the learned potential PET-MAD, 64 runs (168 atoms): 2,430 to 6,181 s each on 4 vCPUs (AMD EPYC, Intel Xeon).", "r²SCAN relaxation, 128 runs (168 atoms): 105 to 1,023 s each on 16 vCPUs (AMD EPYC, Intel Xeon).", "HSE06 single point, 4 runs (168 atoms): 433 to 1,474 s each on 16 vCPUs (AMD EPYC, Intel Xeon)."]}